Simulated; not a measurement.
{"formula": "CuRuTeO6", "space_group": "C2/c", "property": "infrared spectrum", "method": {"name": "PBEsol+U (U = 7 eV on Cu and 3.5 eV on Ru), from the harmonic vibrations at Γ and the Born charges", "program": "dft", "known_error": "In our tests of r²SCAN on 200 measured infrared and Raman lines of 41 crystals, half of the frequencies were within 1.6% and nine in ten within 7%, soft ones worst, but no intensity was compared with a measurement; none of those tests was on a magnet or was in PBEsol+U."}, "notes": ["By symmetry, the optical modes are 11Ag + 13Bg, seen in Raman spectra alone; and 13Au + 14Bu, seen in infrared spectra alone.", "Only a few kinds of bond are examined in naming a mode's motion, so it may also stretch others.", "The lines are at their harmonic, transverse frequencies. Stability away from Γ wasn't calculated. Intensities are areas, averaged over directions and for a mole of the formula as it's written. A relative one has the largest as 100, and is null where symmetry forbids the line. Brackets give the direction of the field that is absorbed. Only the main shares of the kinetic energy are given.", "HSE06, or a U, can also open a gap in a crystal that is really a metal, and an insulator's response then doesn't apply to it.", "The remaining notes are on the crystal's structure and ground state.", "r²SCAN binds monovalent Cu in oxides too weakly against divalent Cu and the metal, by about 0.1 eV for each Cu atom in our test against measurement. So it makes Cu₂O unstable against CuO and Cu, though the real one is stable.", "Without a U, r²SCAN can turn an insulating oxide or halide with moments into a metal.", "The magnetic orders were compared without spin–orbit coupling, which is strong on Ru, and can change which is lowest.", "r²SCAN can give a metal moments that are too large, or that the real one lacks, and can choose the wrong order."], "caution": "Some of these results are doubtful; see the notes after them.", "values": {"infrared_active_lines": 27, "strongest_line_cm-1": 497, "its_intensity_km_per_mol": 2038, "total_intensity_km_per_mol": 6697, "highest_polar_longitudinal_frequency_cm-1": 684, "lines": [{"frequency_cm-1": 64, "symmetry": "Bg", "relative_intensity": null, "raman_active": true, "kinetic_energy": "Te 37%, Ru 35%, O 29%"}, {"frequency_cm-1": 70, "symmetry": "Ag", "relative_intensity": null, "raman_active": true, "kinetic_energy": "Te 44%, Ru 30%, O 26%"}, {"frequency_cm-1": 111, "symmetry": "Bu (⊥ b)", "relative_intensity": 3, "raman_active": false, "kinetic_energy": "Cu 93%"}, {"frequency_cm-1": 119, "symmetry": "Au (∥ b)", "relative_intensity": 0, "raman_active": false, "kinetic_energy": "Cu 90%"}, {"frequency_cm-1": 138, "symmetry": "Bg", "relative_intensity": null, "raman_active": true, "kinetic_energy": "Te 47%, Ru 29%, O 24%"}, {"frequency_cm-1": 155, "symmetry": "Bg", "relative_intensity": null, "raman_active": true, "kinetic_energy": "Ru 52%, Te 39%"}, {"frequency_cm-1": 158, "symmetry": "Bu (⊥ b)", "relative_intensity": 5, "raman_active": false, "kinetic_energy": "Ru 41%, Te 25%, Cu 20%"}, {"frequency_cm-1": 169, "symmetry": "Au (∥ b)", "relative_intensity": 0, "raman_active": false, "kinetic_energy": "Cu 80%"}, {"frequency_cm-1": 188, "symmetry": "Bu (⊥ b)", "relative_intensity": 4, "raman_active": false, "kinetic_energy": "Cu 53%, Te 22%, O 17%"}, {"frequency_cm-1": 194, "symmetry": "Bu (⊥ b)", "relative_intensity": 4, "raman_active": false, "kinetic_energy": "Cu 70%, O 20%"}, {"frequency_cm-1": 207, "symmetry": "Au (∥ b)", "relative_intensity": 1, "raman_active": false, "kinetic_energy": "Cu 81%"}, {"frequency_cm-1": 220, "symmetry": "Bu (⊥ b)", "relative_intensity": 0, "raman_active": false, "kinetic_energy": "O 78%"}, {"frequency_cm-1": 232, "symmetry": "Au (∥ b)", "relative_intensity": 3, "raman_active": false, "kinetic_energy": "O 70%, Cu 17%"}, {"frequency_cm-1": 256, "symmetry": "Bg", "relative_intensity": null, "raman_active": true, "kinetic_energy": "O 70%, Te 19%"}, {"frequency_cm-1": 260, "symmetry": "Bu (⊥ b)", "relative_intensity": 3, "raman_active": false, "kinetic_energy": "O 66%"}, {"frequency_cm-1": 261, "symmetry": "Ag", "relative_intensity": null, "raman_active": true, "kinetic_energy": "O 88%"}, {"frequency_cm-1": 282, "symmetry": "Bg", "relative_intensity": null, "raman_active": true, "kinetic_energy": "O 98%"}, {"frequency_cm-1": 302, "symmetry": "Au (∥ b)", "relative_intensity": 11, "raman_active": false, "kinetic_energy": "O 63%, Te 21%"}, {"frequency_cm-1": 303, "symmetry": "Bu (⊥ b)", "relative_intensity": 20, "raman_active": false, "kinetic_energy": "O 58%, Te 32%"}, {"frequency_cm-1": 303, "symmetry": "Ag", "relative_intensity": null, "raman_active": true, "kinetic_energy": "O 43%, Te 36%, Ru 21%"}, {"frequency_cm-1": 311, "symmetry": "Bg", "relative_intensity": null, "raman_active": true, "kinetic_energy": "O 57%, Te 34%"}, {"frequency_cm-1": 329, "symmetry": "Bu (⊥ b)", "relative_intensity": 1, "raman_active": false, "kinetic_energy": "O 53%, Ru 32%"}, {"frequency_cm-1": 339, "symmetry": "Au (∥ b)", "relative_intensity": 3, "raman_active": false, "kinetic_energy": "O 51%, Ru 40%"}, {"frequency_cm-1": 343, "symmetry": "Bg", "relative_intensity": null, "raman_active": true, "kinetic_energy": "O 69%, Ru 28%"}, {"frequency_cm-1": 347, "symmetry": "Au (∥ b)", "relative_intensity": 0, "raman_active": false, "kinetic_energy": "O 87%"}, {"frequency_cm-1": 360, "symmetry": "Ag", "relative_intensity": null, "raman_active": true, "kinetic_energy": "O 69%, Ru 29%"}, {"frequency_cm-1": 373, "symmetry": "Ag", "relative_intensity": null, "raman_active": true, "kinetic_energy": "O 98%"}, {"frequency_cm-1": 491, "symmetry": "Bg", "relative_intensity": null, "raman_active": true, "kinetic_energy": "O 93%", "motion": "stretches Ru–O and Te–O"}, {"frequency_cm-1": 494, "symmetry": "Ag", "relative_intensity": null, "raman_active": true, "kinetic_energy": "O 87%", "motion": "stretches Ru–O"}, {"frequency_cm-1": 495, "symmetry": "Au (∥ b)", "relative_intensity": 72, "raman_active": false, "kinetic_energy": "O 86%", "motion": "stretches Ru–O"}, {"frequency_cm-1": 497, "symmetry": "Bu (⊥ b)", "relative_intensity": 100, "raman_active": false, "kinetic_energy": "O 86%", "motion": "stretches Ru–O"}, {"frequency_cm-1": 511, "symmetry": "Ag", "relative_intensity": null, "raman_active": true, "kinetic_energy": "O 99%", "motion": "stretches Ru–O"}, {"frequency_cm-1": 513, "symmetry": "Au (∥ b)", "relative_intensity": 8, "raman_active": false, "kinetic_energy": "O 97%", "motion": "stretches Ru–O"}, {"frequency_cm-1": 515, "symmetry": "Bg", "relative_intensity": null, "raman_active": true, "kinetic_energy": "O 92%", "motion": "stretches Te–O and Ru–O"}, {"frequency_cm-1": 531, "symmetry": "Bu (⊥ b)", "relative_intensity": 0, "raman_active": false, "kinetic_energy": "O 93%", "motion": "stretches Te–O and Ru–O"}, {"frequency_cm-1": 533, "symmetry": "Bg", "relative_intensity": null, "raman_active": true, "kinetic_energy": "O 94%", "motion": "stretches Ru–O"}, {"frequency_cm-1": 546, "symmetry": "Ag", "relative_intensity": null, "raman_active": true, "kinetic_energy": "O 99%", "motion": "stretches Te–O"}, {"frequency_cm-1": 560, "symmetry": "Bu (⊥ b)", "relative_intensity": 0, "raman_active": false, "kinetic_energy": "O 99%", "motion": "stretches Ru–O"}, {"frequency_cm-1": 572, "symmetry": "Au (∥ b)", "relative_intensity": 6, "raman_active": false, "kinetic_energy": "O 97%", "motion": "stretches Te–O"}, {"frequency_cm-1": 578, "symmetry": "Bg", "relative_intensity": null, "raman_active": true, "kinetic_energy": "O 94%", "motion": "stretches Te–O"}, {"frequency_cm-1": 578, "symmetry": "Bu (⊥ b)", "relative_intensity": 54, "raman_active": false, "kinetic_energy": "O 78%", "motion": "stretches Ru–O and Te–O"}, {"frequency_cm-1": 590, "symmetry": "Bu (⊥ b)", "relative_intensity": 20, "raman_active": false, "kinetic_energy": "O 93%", "motion": "stretches Te–O"}, {"frequency_cm-1": 615, "symmetry": "Ag", "relative_intensity": null, "raman_active": true, "kinetic_energy": "O 100%", "motion": "stretches Ru–O"}, {"frequency_cm-1": 620, "symmetry": "Ag", "relative_intensity": null, "raman_active": true, "kinetic_energy": "O 94%", "motion": "stretches Te–O"}, {"frequency_cm-1": 622, "symmetry": "Au (∥ b)", "relative_intensity": 2, "raman_active": false, "kinetic_energy": "O 100%", "motion": "stretches Ru–O"}, {"frequency_cm-1": 629, "symmetry": "Bg", "relative_intensity": null, "raman_active": true, "kinetic_energy": "O 92%", "motion": "stretches Te–O"}, {"frequency_cm-1": 630, "symmetry": "Au (∥ b)", "relative_intensity": 0, "raman_active": false, "kinetic_energy": "O 98%", "motion": "stretches Te–O"}, {"frequency_cm-1": 642, "symmetry": "Bu (⊥ b)", "relative_intensity": 4, "raman_active": false, "kinetic_energy": "O 92%", "motion": "stretches Te–O"}, {"frequency_cm-1": 653, "symmetry": "Ag", "relative_intensity": null, "raman_active": true, "kinetic_energy": "O 99%", "motion": "stretches Te–O"}, {"frequency_cm-1": 658, "symmetry": "Au (∥ b)", "relative_intensity": 0, "raman_active": false, "kinetic_energy": "O 96%", "motion": "stretches Te–O"}, {"frequency_cm-1": 675, "symmetry": "Bg", "relative_intensity": null, "raman_active": true, "kinetic_energy": "O 81%", "motion": "stretches Ru–O and Te–O"}]}, "structure": {"cell": {"a": 5.215, "b": 8.728, "c": 8.913, "beta": 94.05}, "sites": [["Cu", "4a", 0, 0, 0], ["Ru", "4e", 0, 0.3294, 0.25], ["Te", "4e", 0, 0.6646, 0.25], ["O", "8f", 0.1331, 0.4979, 0.134], ["O", "8f", 0.1629, 0.1793, 0.6317], ["O", "8f", 0.1684, 0.1706, 0.1306]], "relaxed_in": "r²SCAN", "starting_structure": "a calculated one from the Alexandria database"}, "ground_state": {"method": "r²SCAN", "program": "dft", "energy_above_hull_meV_per_atom": 72, "magnetic_order": "ferromagnetic"}, "notes_on_the_results": {"notes": ["In r²SCAN the gap is under 0.3 eV, so the crystal was relaxed again in PBEsol+U, with a U of 7 eV on Cu and 3.5 eV on Ru. These results are for that crystal, and the structure that is given is the one from which it began. The new cell is 0.2% larger, and its gap on the k-mesh is 0.51 eV.", "The Born charges, as means over directions and each element's atoms, are 2.61 for Cu, 3.77 for Ru, 5.39 for Te and −1.96 for O. A line's dipole needn't follow from the mean Born charges, since their principal values run from 1.81 to 3.30 for Cu, from 2.11 to 5.12 for Ru, from 3.42 to 6.85 for Te and from −3.70 to −0.81 for O.", "The crystal has no gap in r²SCAN, and a separate run found one of 1.00 eV in HSE06. That gap is without spin–orbit coupling, which could narrow or close it.", "The remaining notes are on the crystal's structure and ground state.", "The crystal's relaxation began in space group P-31c with 18 atoms in the primitive cell, and didn't keep that symmetry."]}, "run_times": {"this_property": ["PBEsol+U single point, 9 runs (spin-polarised): from 18 s (18 atoms, 245 k-points) to 90 s (72 atoms, 54 k-points) on 16 vCPUs, summing to 7.2 min.", "PBEsol+U search for the lowest filling of the orbitals (72 atoms, 6 k-points, spin-polarised, light settings): 38 min on 16 vCPUs (Intel Xeon).", "PBEsol+U relaxation, 2 runs (72 atoms, spin-polarised): 71 s (36 k-points, 2 steps) and 2.9 min (24 k-points, 16 steps) on 16 vCPUs (Intel Xeon).", "PBEsol+U single point with band energies, 2 runs (18 atoms, 245 k-points, spin-polarised): 19 s (bands at 56 k-points) and 47 s (bands at 183 k-points) on 16 vCPUs (Intel Xeon).", "PBEsol+U DFPT Γ-point phonons, permittivity and Born charges with their ground state (18 atoms, 245 k-points, further k-points of its own for the field's response, spin-polarised): 8.4 min on 16 vCPUs (Intel Xeon).", "Together these used 16 vCPU-hours."]}}